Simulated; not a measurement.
{"formula": "BaAuAs", "space_group": "P6_3/mmc", "property": "band gap", "method": {"name": "HSE06, without phonons or spin–orbit coupling, but for the values that name the coupling", "program": "dft", "known_error": "In our tests HSE06 closed several narrow gaps, of up to 0.3 eV, and an optical one of 0.75 eV. A zero can also be false where the real crystal has a lower symmetry."}, "values": {"band_gap_eV": 0.0, "band_gap_with_spin_orbit_eV": 0.0}, "structure": {"cell": {"a": 4.552, "c": 9.031}, "sites": [["Ba", "2a", 0, 0, 0], ["Au", "2c", "1/3", "2/3", 0.25], ["As", "2d", "1/3", "2/3", 0.75]], "relaxed_in": "r²SCAN+rVV10", "starting_structure": "a calculated one from the Materials Project"}, "ground_state": {"method": "r²SCAN+rVV10", "program": "dft", "energy_above_hull_meV_per_atom": 0, "band_gap_eV": 0.0, "band_gap_with_spin_orbit_eV": 0.0, "magnetic_order": "none"}, "notes_on_the_results": {"notes": ["The valence and conduction bands overlap, by at least 0.16 eV.", "When HSE06 is made self-consistent with spin–orbit coupling, any gap is still under 0.05 eV."]}, "run_times": {"this_property": ["HSE06 single point with band energies (6 atoms, 108 k-points, bands at 4 k-points): 30 s on 16 vCPUs (AMD EPYC).", "HSE06+SOC single point with band energies (6 atoms, 108 k-points, bands at 3 k-points): 3.9 min on 16 vCPUs (AMD EPYC).", "Together these used 70 vCPU-minutes."]}}